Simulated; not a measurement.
{"formula": "K2ThF7", "space_group": "C2/c", "property": "electric field gradients and quadrupole couplings", "method": {"name": "r²SCAN", "program": "dft", "known_error": "In our tests on 74 crystals, none a known magnet or with a U, 83 quadrupole couplings lay typically 10% from the measured ones, but small ones can be far off, and in four salts with nearly degenerate d orbitals Fe's Mössbauer splittings were mostly 1.6 to 3 times too large."}, "notes": ["The gradients are for atoms at rest. Vzz is the tensor's principal value of largest size. A coupling is the size of eQVzz/h, for the isotope's tabulated quadrupole moment Q (Stone, IAEA, INDC(NDS)-0833, 2021). A site's number counts its element's sites in the structure's order.", "Spin–orbit coupling is left out, which can move the gradients at and beside Th. In our tests it moved some heavy elements' by next to nothing, and Bi's in Bi₂Se₃ by over half.", "We haven't compared a gradient at Th with measurement, so the known error doesn't cover it.", "The gradients are those of the magnetic state, whose order, uneven filling of the orbitals or slight distortion can give a site a gradient or an asymmetry that the structure's symmetry forbids. Where it makes a site's atoms differ, the largest is given. An NQR line leaves out the hyperfine field of that order, which would split it.", "The remaining notes are on the crystal's structure and ground state.", "Where the moments lie on non-metals, the gap in r²SCAN can be far narrower than a hybrid functional's.", "With spin–orbit coupling a gap in r²SCAN is usually too narrow, so it needn't be nearer the real one than the gap without.", "r²SCAN can choose the wrong magnetic order, or give one to a crystal that really has none."], "caution": "Some of these results are doubtful; see the notes after them.", "values": {"sites": {"K": {"Vzz_1e21_V_per_m2": 1.78, "asymmetry": 0.4, "Vzz_axis": "at 70° to its shortest bond (to F)", "isotope": "39K", "quadrupole_coupling_size_MHz": 2.6, "highest_NQR_line_MHz": 1.33}, "Th": {"Vzz_1e21_V_per_m2": 37.9, "asymmetry": 0.9, "isotope": "229Th", "quadrupole_coupling_size_MHz": 2849, "highest_NQR_line_MHz": 766}, "F1": {"Vzz_1e21_V_per_m2": -1.87, "asymmetry": 0.88}, "F2": {"Vzz_1e21_V_per_m2": 2.98, "asymmetry": 0.54}, "F3": {"Vzz_1e21_V_per_m2": 2.05, "asymmetry": 0.5}, "F4": {"Vzz_1e21_V_per_m2": 24.0, "asymmetry": 0.11}}}, "structure": {"cell": {"a": 14.006, "b": 6.775, "c": 8.153, "beta": 126.89}, "sites": [["K", "8f", 0.1637, 0.0233, 0.2282], ["Th", "4e", 0, 0.5098, 0.25], ["F", "4e", 0, 0.8427, 0.25], ["F", "8f", 0.0952, 0.3922, 0.1033], ["F", "8f", 0.1214, 0.264, 0.4535], ["F", "8f", 0.2097, 0.3581, 0.8994]], "relaxed_in": "r²SCAN", "starting_structure": "a guess, made by putting other elements into another crystal's structure, and relaxing or resizing it with learned potentials"}, "ground_state": {"method": "r²SCAN", "program": "dft", "energy_above_hull_meV_per_atom": 28, "magnetic_order": "ferromagnetic", "kind_of_order_is_decided_in_this_method": false}, "notes_on_the_results": {"notes": ["Where the asymmetry is near 1, Vzz's sign and axis say little.", "The remaining notes are on the crystal's structure and ground state.", "The magnetic order is undecided, since the lowest states are too close to rank with confidence.", "The gap depends on the order: in r²SCAN and on the same k-points, another state, with opposed spins and no net moment, has a gap that is 0.09 eV wider."]}, "run_times": {"this_property": ["r²SCAN single point with electric field gradients (20 atoms, 135 k-points, spin-polarised): 24 s on 16 vCPUs (Intel Xeon)."]}}